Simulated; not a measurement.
{"formula": "EuOs4Sb12", "space_group": "Im-3", "property": "a calculation that gave no result", "of": "relaxed structure and ground state", "method": {"name": "vdW-DF3-opt2", "program": "VASP 6.6.1", "in_general": "The crystal is relaxed with density functional theory in VASP, a plane-wave PAW code, using vdW-DF3-opt2, a nonlocal van der Waals functional, with spin. DFT starts from a learned potential's guess (PET-MAD or PET-OMat) where that lies near the starting structure, and from the starting structure too where the guess goes far. A few collinear magnetic orders are tried wherever a moment survives, and the relaxation keeps the starting symmetry unless such an order lowers it. All this is at 0 K, for perfectly ordered crystals, without zero-point energy, spin–orbit coupling or a Hubbard U. VASP gives the energies, forces and stresses, and our own optimiser moves the atoms and the cell, with the stress corrected for the finite cutoff."}, "notes": ["Its times may leave out other runs that it had begun."], "structure": {"relaxed_in": null, "starting_structure": "a calculated one from the Materials Project", "before_relaxation": {"space_group": "Im-3", "cell": {"a": 9.659}, "sites": [["Eu", "2a", 0, 0, 0], ["Os", "8c", 0.25, 0.25, 0.25], ["Sb", "24g", 0, 0.1569, 0.3396]]}}, "notes_on_the_results": {"notes": ["The electrons did not reach self-consistency."]}, "run_times": {"this_calculation": ["VASP, vdW-DF3-opt2 single point, 8 runs (spin-polarised): from 2.8 min (17 atoms, 3×3×3 k-mesh, light settings) to 3.2 h (68 atoms, 16 k-points, light settings) on 32 vCPUs, summing to 5.6 h.", "The learned potential PET-OMat, finite-difference Hessian to precondition DFT's relaxation (17 atoms): 8 s on 4 vCPUs (Intel Xeon).", "VASP, vdW-DF3-opt2 relaxation (17 atoms, 4×4×4 k-mesh, spin-polarised, 3 steps): 14 min on 32 vCPUs (AMD EPYC).", "VASP, vdW-DF3-opt2 single point with band energies, with its SCF unconverged, 2 runs (17 atoms, 108 k-points, spin-polarised): 24 to 81 min each on 32 vCPUs.", "VASP, check of an input that wasn't run, unfinished: 2 s on 32 vCPUs (AMD EPYC).", "Together these used 244 vCPU-hours."]}}